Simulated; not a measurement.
{"formula": "ZrNiSn", "space_group": "F-43m", "property": "the elastic constants, and the bulk, shear and Young's moduli, in a hybrid", "method": {"name": "small strains in a hybrid, starting from the crystal as relaxed in B3LYP", "program": "dft", "run_in": "B3LYP", "as_run": ["The DFT code strained the relaxed crystal in B3LYP. Its stresses are corrected for a coarse k-mesh by runs of r²SCAN."], "in_general": "The crystal is strained slightly along each independent direction, in the hybrid that relaxed it and its own magnetic order. Each cell's atoms are relaxed on a coarse k-mesh, and r²SCAN's change of stress on a fine one corrects for that, except in a magnetic or correlated insulator, or where a strain nearly closes r²SCAN's gap. The moduli are Hill's means at 0 K. The DFT code relaxes the crystal and each strained cell's atoms, and gives the stresses. Our own scripts combine them and fit the constants."}, "notes": ["The DFT code strained the relaxed crystal in B3LYP. Its stresses are corrected for a coarse k-mesh by runs of r²SCAN."], "structure": {"cell": {"a": 6.171}, "sites": [["Zr", "4a", 0, 0, 0], ["Ni", "4c", 0.25, 0.25, 0.25], ["Sn", "4b", 0.5, 0.5, 0.5]], "relaxed_in": "B3LYP", "starting_structure": "a calculated one from the Materials Project"}, "values": {"bulk_modulus_in_GPa": 122, "shear_modulus_in_GPa": 74, "Young's_modulus_in_GPa": 184}, "notes_on_the_results": {"notes": ["Elastic constants in GPa (atoms relaxed under strains of about 1%): C₁₁ = 229, C₁₂ = 68.0, C₄₄ = 69.6.", "A polycrystal, by Hill's mean: bulk modulus 122 GPa, shear modulus 73.8 GPa, Young's modulus 184 GPa, Poisson's ratio 0.25.", "Held at the hybrid's lattice and not its own, and with its atoms relaxed, r²SCAN gives a bulk modulus of 117 GPa and a shear modulus of 75.5 GPa."]}, "run_times": {"this_calculation": ["r²SCAN relaxation in a fixed cell for the elastic constants, 3 runs (3 atoms, 1,024 k-points): from 6 s (1 step) to 53 s (5 steps) on 4 vCPUs (AMD EPYC), summing to 1.7 min.", "B3LYP relaxation in a fixed cell for the elastic constants, 2 runs (3 atoms, 5×5×5 k-mesh, 3 steps): 35 to 36 s each on 16 vCPUs (AMD EPYC).", "r²SCAN single point for the elastic constants, 4 runs (3 atoms): from 3 s (5×5×5 k-mesh) to 10 s (1,024 k-points) on 4 vCPUs (AMD EPYC), summing to 25 s.", "Together these used 27 vCPU-minutes."]}}